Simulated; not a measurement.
{"step": "(CH3)2NNH2* → N(CH3)2* + NH2*", "covered_by": "acac*, 5 in the cell, or 3.1 a nm²", "abbreviations": {"acac": "acetylacetonate, C5H7O2"}, "face": "Ir(111)", "about": "Part of a network of reactions for the thermal atomic layer deposition of Ir on itself. The slab was cut from the crystal at rev-vdW-DF2's lattice (a = 3.859 Å), and is 11.1 Å thick, with its lowest 67% of atoms held. In rev-vdW-DF2's tests of this slab with Cl, CO and an adatom, a finer k-mesh than the energies' moved an energy of adsorption by up to 0.02 eV (1.0%), a wider cell (where the site was the same) by 0.05 eV (2.3%), and more held layers by 0.06 eV (2.9%), where the percentages are of those energies' mean size.", "method": "Plane-wave PAW DFT in our DFT code. rev-vdW-DF2 made the structures and vibrations, from starts that learned potentials proposed, and r²SCAN+rVV10, optB88-vdW and RPBE are single points on those structures. optB88-vdW is close kin to rev-vdW-DF2, so their agreement shows little. RPBE has no dispersion, so it binds large fragments too weakly, to the slab and to each other. A star marks what is adsorbed. Energies are electronic, with no zero-point energy unless they say so. PET-MAD ran with D3 dispersion. The slab is Ir150, with its lowest 100 atoms held, in a cell of 1.61 nm² by 30 Å, with a dipole correction. Its k-mesh is 2×2 shifted for structures and 3×3 shifted for energies, which are extrapolated from a Gaussian smearing of 0.2 eV. Each energy had a search for lower electronic states. rev-vdW-DF2's also tested for a magnet, and the other methods have spin only where it found one. In a bond or a structure the slab's atoms are marked (s) and the layer's (l), and z is from the slab's highest atom under the layer alone. Atoms count as bonded within 1.22 times the sum of their covalent radii plus 0.1 Å, and hollows of different stacking aren't told apart. Wavenumbers are with the slab held still, so by the reduced mass the stretch of a bond to one of its atoms is too low, by up to about half where that atom is much the lighter. The layer is held still too, so the stretch of a heavy atom's bond to one of its light atoms can be several times too low. The layer's copies are spectators, and whatever the equation names is added to them. Every structure has that same count, which stay whole on the slab but are arranged anew, and its energy is taken against the layer alone, as its own search arranged it, which needn't be the lowest way. What is added can squeeze the spectators into the rest of a small cell, which can cost more than on a wide face at this coverage. Only a metal atom that is added, bare or in a complex, may bond to spectators, and not if one of its ligands is their like. Any other bond to one counts as another species, and so as another step. Whether such a layer would form, or last at a process's temperature, isn't tested here. Each reactant and product is at its lowest found, in a cell of its own with the whole layer.", "the_layer_alone_in_rev-vdW-DF2": {"copies_by_their_bonds": {"C to 1 Ir; O to 1 Ir (×2)": 3, "C to 1 Ir (×2); O to 1 Ir (×2)": 2}}, "search": "The learned potential PET-MAD began 18 scans and 40 guesses with the bonds half made, tried tops in 64 further arrangements of the spectators, and refined the lowest. DFT tried 2 of its lowest paths, and a lower one may exist. Moves between sites, of the spectators too, are taken to be faster than the step.", "known_errors": ["Against 15 barriers of small molecules on Ru, Rh, Ir and NiAl, derived from measurements (three are those of functionals that match molecular beams, one of them RPBE), the mean absolute error was 0.41 eV (46% of the mean size) in rev-vdW-DF2, 0.50 (55%) in r²SCAN+rVV10, 0.35 (39%) in optB88-vdW and 0.16 (18%) in RPBE. On average rev-vdW-DF2 put the 7 from the gas 0.56 eV (77%) too low, the 5 splittings on the surface 0.29 eV (31%) too low and the 3 recombinations 0.28 eV (22%) too high. In rev-vdW-DF2, 29 differences between them of over 0.2 eV (0.87 on average) were 58% off, and 86% had the right sign. So rev-vdW-DF2 missed our pass mark (0.2 eV and 25%, with differences under 50% off and 85% right in sign). RPBE met it. Trends between faces are barely tested. No measured case had a halogen, a precursor or a large ligand, or was on Mo or a silicide.", "That check is of clean faces. Among spectators only two values were checked, water's binding among O on Ru and CO's barrier to burning among O on Rh (with 0.44 of a layer, against the measured 0.5), and the mean absolute error was 0.18 eV (20% of the mean size) in rev-vdW-DF2, 0.33 (37%) in r²SCAN+rVV10, 0.18 (21%) in optB88-vdW and 0.27 (30%) in RPBE. These are too few for a pass.", "A lower arrangement may exist. A fragment that is no step's reactant has seldom had such a start.", "Of 161 random states and tops on covered faces, a search twice as long from another seed found one lower by over 0.1 eV for 29 (18%), by 1.12 eV at most, and only a higher one for 25. It found one for 1 of the 2 that had none.", "In 14 random cases with no spin in the narrower cells, VASP's r²SCAN+rVV10 gave the saddles' heights over their two ends within 0.008 eV of this program's on average (1.0% of their mean size), and 0.04 eV at worst."], "outcome": "The top is a saddle that was converged on DFT's forces, with a negative curvature along its mode. DFT relaxations from its two sides gave the structures before and after it. Those could stop at 0.05 eV/Å, so either may be a shelf and no true minimum.", "top_above_the_reactants_eV": {"covered": {"rev-vdW-DF2": 0.24, "r²SCAN+rVV10": 0.01, "optB88-vdW": 0.42, "RPBE": 2.18, "range": "2.17 eV, 305% of their mean size (0.41 eV without RPBE)"}, "clean": {"rev-vdW-DF2": 0.2, "r²SCAN+rVV10": 0.29, "optB88-vdW": 0.17, "RPBE": 0.2}}, "top_above_the_free_molecule_eV": {"covered": {"r²SCAN+rVV10": -0.52, "optB88-vdW": -0.14, "RPBE": 2.39, "signs": "differ, but only by RPBE's"}, "clean": {"rev-vdW-DF2": -1.65, "r²SCAN+rVV10": -1.91, "optB88-vdW": -1.66, "RPBE": -0.27}}, "rise_of_the_top_from_the_clean_face_eV": {"r²SCAN+rVV10": 1.39, "optB88-vdW": 1.52, "RPBE": 2.66, "signs": "agree"}, "rates": {"about": "By transition-state theory, at kT/h over the highest in free energy of the top and the two sides, with no tunnelling, diffusion or count of equivalent paths. Where two fragments meet, a constant is per site, and is to be multiplied by both coverages. The adsorbate's atoms vibrate harmonically on a rigid slab, with imaginary modes and those under 50 cm⁻¹ raised to that, which understates the entropy of what is loosely bound. They leave out the layer's own vibrations and the entropy of its arrangements. The products apart have no energy here, so no rise to them is counted.", "°C": [200, 300, 400], "forward": {"rev-vdW-DF2_zero_point_change_to_the_top_eV": -0.02, "rev-vdW-DF2_prefactor_over_the_top_at_300_°C_per_s": "2.6e+10", "log10_rate_constant_per_s": {"rev-vdW-DF2": [8.2, 8.5, 8.8], "r²SCAN+rVV10": [10.6, 10.6, 10.5], "optB88-vdW": [6.3, 7.0, 7.5], "RPBE": [-12.5, -8.5, -5.7], "range": [23.1, 19.1, 16.2], "range_without_RPBE": [4.3, 3.6, 3.0]}}, "from_the_gas": {"about": "Of an ideal gas that is trapped at every collision, and then either leaves or takes this step, on 15 sites a nm². It assumes a free way to where the path begins, which may be a ready hole in the layer, so the real chance may be orders of magnitude lower.", "collisions_per_site_and_s_at_10_Pa": [10000.0, 9500.0, 8700.0], "log10_chance_per_collision_if_the_way_in_is_free": {"rev-vdW-DF2": [-4.0, -4.3, -4.4], "r²SCAN+rVV10": [-0.7, -1.5, -2.0], "optB88-vdW": [-4.6, -4.8, -4.8], "RPBE": [-31.6, -27.1, -23.8], "range": [30.9, 25.6, 21.8], "range_without_RPBE": [3.9, 3.3, 2.8]}}}, "in_rev-vdW-DF2": {"apart": {"(CH3)2NNH2*": "it lies clear of the slab", "NH2*": "N to 2 Ir"}, "along_the_path": {"before": {"eV_against_the_top_on_the_structures_mesh": -0.25, "parting_N5–N10_Å": 1.47, "bonded": "N to 1 Ir (×2)"}, "top": {"eV_against_the_top_on_the_structures_mesh": 0.0, "parting_N5–N10_Å": 1.85, "bonded": "N to 1 Ir (×2)"}, "after": {"eV_against_the_top_on_the_structures_mesh": -0.48, "parting_N5–N10_Å": 2.78, "bonded": "N to 1 Ir (×2)"}}, "at_the_top": {"bonds_to_the_slab_Å": {"N5–Ir(s)": [2.09], "N10–Ir(s)": [1.98]}, "own_bonds_Å": {"C1–N5": 1.46, "N5–C6": 1.46}, "bader_charge_e": 0.01, "bader_charges_e": {"C1": 0.29, "N5": -0.73, "C6": 0.3, "N10": -0.74}, "work_function_eV": {"the_layer_alone": 3.24, "with_it": 3.0}, "wavenumbers_cm-1": "312i 130 170 183 226 250 277 303 397 418 502 557 641 845 881 955 1013 1057 1114 1153 1171 1360 1385 1387 1401 1414 1419 1443 2849 2872 2921 2941 2986 3018 3295 3405", "to_the_nearest_spectators_Å": ["H12–H(l) 1.65", "H11–H(l) 1.66", "H4–H(l) 1.81"], "structure_Å": "C1 0.00 0.00 2.78; H2 -0.97 0.10 2.26; H3 -0.07 0.40 3.81; H4 0.23 -1.08 2.83; N5 1.02 0.71 2.02; C6 2.21 1.04 2.80; H7 1.95 1.28 3.85; H8 2.72 1.89 2.32; H9 2.92 0.20 2.78; N10 0.23 2.38 1.85; H11 -0.59 2.33 2.46; H12 0.96 2.96 2.26; Ir(s) 1.28 0.28 -0.01; Ir(s) -0.05 2.62 -0.09; H(l) 0.91 4.58 2.58; H(l) -2.23 2.34 2.71; H(l) 1.80 -1.86 2.40"}}, "notes": ["(CH3)2NNH2* is bound differently on the clean face (N to 1 Ir (×2)), so the two faces' values are of unlike states.", "Some of the clean face's values are from a cell of another width.", "In RPBE the reactant lies above the free molecule at this structure, so barriers and rates from that state mean little there."], "doubts": ["The barrier to getting through the layer from the gas has no estimate here, and may be what limits this step."], "run_times": ["a search for a fragment's layers with the learned potential PET-MAD (276 atoms): 7,503 s on 16 vCPUs (AMD EPYC).", "anneals by molecular dynamics, and relaxations with a learned potential, and not DFT (220 atoms): 168 s on one shared H100.", "relaxations with a learned potential, and not DFT (220 atoms): 5 s on one shared H100.", "rev-vdW-DF2 relaxation of a slab in our DFT code, 5 runs (220 atoms): 433 to 1,259 s each on 16 vCPUs (AMD EPYC).", "a run of our DFT code that needed more memory (220 atoms): 724 s on 32 vCPUs (AMD EPYC).", "rev-vdW-DF2 single point on a slab in our DFT code, with a search for lower electronic states (220 atoms): 925 s on 60 vCPUs (Intel Xeon).", "a search for a fragment's poses with the learned potential PET-MAD (162 atoms): 706 s on 16 vCPUs (Intel Xeon).", "a search for a step's saddles with the learned potential PET-MAD, 2 runs (162 to 232 atoms): 3,577 to 5,266 s each on 16 vCPUs (AMD EPYC).", "a search for a fragment's poses among spectators with the learned potential PET-MAD (232 atoms): 1,907 s on 16 vCPUs (Intel Xeon).", "rev-vdW-DF2 search for a saddle and its ends in our DFT code, with the learned potential PET-MAD choosing the steps (232 atoms): 2,844 s on 16 vCPUs (AMD EPYC).", "rev-vdW-DF2 single point on a slab in our DFT code, with a search for lower electronic states, 2 runs (220 to 232 atoms): 788 to 3,268 s each on 32 vCPUs (AMD EPYC, Intel Xeon).", "r²SCAN+rVV10 single point on a slab in our DFT code, with a search for lower electronic states, 2 runs (220 to 232 atoms): 511 to 532 s each on 32 vCPUs (AMD EPYC).", "optB88-vdW single point on a slab in our DFT code, with a search for lower electronic states, 2 runs (220 to 232 atoms): 181 to 193 s each on 32 vCPUs (AMD EPYC, Intel Xeon).", "RPBE single point on a slab in our DFT code, with a search for lower electronic states, 2 runs (220 to 232 atoms): 128 to 144 s each on 32 vCPUs (AMD EPYC).", "rev-vdW-DF2 single point on a slab in our DFT code, with a search for lower electronic states (220 atoms): 176 s on 16 vCPUs (AMD EPYC).", "rev-vdW-DF2 force constants of an adsorbate by finite differences in our DFT code, 2 runs (232 atoms): 2,275 to 4,527 s each on 16 vCPUs (AMD EPYC, Intel Xeon)."]}